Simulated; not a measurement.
{"formula": "Zr5Si0.75Ir2.25", "space_group": "P6_3/mcm", "property": "random alloy", "of": {"alloy": "Zr5(Si1-xIrx)3", "x": 0.75}, "method": {"name": "r²SCAN on a special quasirandom cell of 64 atoms, at 0 K and without the entropy of mixing", "program": "The DFT code, and icet 4.0 for the arrangement", "known_error": "We have no test on such alloys, and in our tests on eight alloys of two metals, the mixing energy missed the measured or fitted one by 17 meV per atom on average, and by 48 in Cu–Au."}, "notes": ["The distances are means over each shared site's 11 nearest atoms.", "The formation energy is relative to ω-Zr (lower in r²SCAN than its usual form), fcc Ir and diamond Si."], "structure": {"cell": {"a": 8.017, "c": 5.594}, "sites": [["Zr", "4d", "1/3", "2/3", 0], ["Zr", "6g", 0.2438, 0, 0.25], [{"Si": 0.25, "Ir": 0.75}, "6g", 0.6049, 0, 0.25]], "relaxed_in": "r²SCAN", "starting_structure": "one between the relaxed Zr5Si3 and Zr5Ir3, both begun in the structure of Zr5Si3, which is a measured one from the Crystallography Open Database"}, "values": {"mixing_energy_meV_per_atom": 48.7, "interaction_parameter_eV_per_shared_site": 0.693, "formation_energy_eV_per_atom": -0.779, "density_g_per_cm3": 9.7, "volume_Å3_per_atom": 19.46, "volume_above_vegards_law_percent": 0.8, "mean_nearest_neighbour_distances_Å": {"Zr–Si": 2.88, "Zr–Ir": 2.87, "Si–Si": 3.36, "Si–Ir": 3.37, "Ir–Ir": 3.19}}, "ground_state": {"method": "r²SCAN", "program": "dft", "energy_above_hull_meV_per_atom": 62}, "notes_on_the_results": {"notes": ["Among measured and predicted phases the hull is of Zr5Ir3 (P6_122), Zr3Si2 (P4/mbm) and Zr2Si (I4/mcm), and lies 13 meV per atom below the end members in this structure, from which the mixing energy is taken.", "The mixing energy takes the end members on the cell's own k-points, and would be 49.1 meV per atom with them on their usual meshes. In our tests on small cells of metals, the k-points left errors of up to 4 meV per atom in the mixing energy.", "Neither end member was found to have moments, and the cell was calculated without spin. Another cell, which was started with parallel spins on Ir, gave a mixing energy of 48.7 meV per atom, at x = 0.75.", "The structure is the supercell's average, in Zr5Si3's symmetry, and the atoms lie up to 0.25 Å from its sites. A learned potential took the relaxation's first steps, and DFT finished it."]}, "run_times": {"this_property": ["r²SCAN single point, 9 runs (16 atoms): from 9 s (175 k-points, light settings) to 72 s (175 k-points, spin-polarised, light settings) on 4 vCPUs, summing to 3.3 min.", "r²SCAN single point, 4 runs: from 18 s (16 atoms, 441 k-points) to 32 s (32 atoms, 100 k-points, spin-polarised, light settings) on 16 vCPUs, summing to 1.7 min.", "r²SCAN relaxation (16 atoms, 175 k-points, 4 steps): 18 s on 4 vCPUs (Intel Xeon 6975P-C).", "r²SCAN single point with band energies (16 atoms, 175 k-points, bands at 96 k-points): 31 s on 4 vCPUs (AMD EPYC).", "The learned potential PET-MAD, first guess at the structure, which DFT may not use (16 atoms): 11 s on 4 vCPUs (AMD EPYC).", "r²SCAN single point, 16 runs (16 atoms): from 24 s (175 k-points, light settings) to 4.5 min (384 k-points) on 4 vCPUs (Intel Xeon), summing to 19 min.", "r²SCAN single point, 8 runs: from 9 s (16 atoms, 175 k-points, spin-polarised, light settings) to 2.0 min (64 atoms, 96 k-points) on 16 vCPUs, summing to 7.5 min.", "r²SCAN relaxation, 8 runs: from 6 s (16 atoms, 80 k-points, spin-polarised, 2 steps) to 20 min (64 atoms, 40 k-points, spin-polarised, 5 steps) on 16 vCPUs, summing to 35 min.", "r²SCAN single point with band energies (16 atoms, 175 k-points, bands at 78 k-points): 27 s on 16 vCPUs (Intel Xeon).", "The learned potential PET-OMat, relaxations of the shaken end members, with the choice of their supercell (64 atoms): 31 s on 4 vCPUs (AMD EPYC).", "icet and the learned potential PET-OMat, search for a special quasirandom structure, and its relaxation to start DFT from (64 atoms): 33 s on 4 vCPUs (AMD EPYC).", "r²SCAN relaxation, unconverged, 2 runs (64 atoms, 40 k-points, 6 steps): 12 min and 33 min (spin-polarised) on 16 vCPUs (Intel Xeon).", "Together these used 25 vCPU-hours.", "Its runs, timed or not, include those on its pure end members."]}}